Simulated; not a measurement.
{"formula": "KCu3Cl6", "space_group": "C2/m", "property": "band gap", "method": {"name": "HSE06, without phonons or spin–orbit coupling", "program": "dft", "known_error": "In our tests on 44 magnetic insulators of 3d metals, HSE06 missed the measured gap, mostly an edge of absorption, by 0.7 eV on average, and was usually too wide."}, "notes": ["Whether the gap is direct is judged in the zone of the magnetic cell, which is twice as large as the crystal's primitive cell and folds its bands.", "The remaining notes are on the crystal's structure and ground state.", "r²SCAN binds monovalent Cu in halides too weakly against divalent Cu and the metal, by 0.3 to 0.5 eV for each Cu atom in our tests against measurement. So it makes the real CuCl, CuBr and CuI unstable, and halides with less Cu too stable.", "Without a U, r²SCAN can turn an insulating oxide or halide with moments into a metal.", "r²SCAN can give a metal moments that are too large, or that the real one lacks, and can choose the wrong order."], "caution": "The crystal's structure or ground state is in some doubt; see the notes after the results.", "values": {"band_gap_eV": 0.38, "gap_type": "indirect", "least_direct_gap_eV": 0.43, "sizes_of_the_largest_moments_within_atomic_spheres_μB": {"Cu": 0.51, "Cl": 0.12}}, "structure": {"cell": {"a": 15.497, "b": 7.251, "c": 3.97, "beta": 91.44}, "sites": [["K", "2a", 0, 0, 0], ["Cu", "2d", 0, 0.5, 0.5], ["Cu", "4f", 0.25, 0.25, 0.5], ["Cl", "4i", 0.2375, 0, 0.1336], ["Cl", "8j", 0.1008, 0.2685, 0.5008]], "relaxed_in": "r²SCAN", "starting_structure": "a calculated one from the Alexandria database"}, "ground_state": {"method": "r²SCAN", "program": "dft", "energy_above_hull_meV_per_atom": 38, "band_gap_eV": 0.0, "magnetic_order": "antiferromagnetic"}, "notes_on_the_results": {"notes": ["The remaining notes are on the crystal's structure and ground state.", "In its magnetic order, a distortion shifts atoms by up to 0.03 Å, which is averaged out in the structure that is given."]}, "run_times": {"this_property": ["HSE06 single point with band energies, 3 runs (20 atoms, 32 k-points, spin-polarised): from 81 s (bands at 7 k-points) to 2.7 min (bands at 10 k-points) on 32 vCPUs (Intel Xeon), summing to 5.5 min.", "PBEsol+U single point, 2 runs (20 atoms, 8 k-points, spin-polarised): 18 to 24 s each on 4 vCPUs (Intel Xeon).", "PBEsol+U search for the lowest filling of the orbitals (20 atoms, 8 k-points, spin-polarised, light settings): 4.9 min on 4 vCPUs (Intel Xeon).", "Together these used 3.3 vCPU-hours."]}}